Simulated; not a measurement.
{"formula": "RuCuP", "space_group": "Pmn2_1", "property": "electric field gradients and quadrupole couplings", "method": {"name": "r²SCAN", "program": "dft", "known_error": "In our tests on 74 crystals, 83 quadrupole couplings of various elements lay typically 10% from the measured ones, and within 25% four times in five, though small ones can be far off."}, "notes": ["The gradients are for atoms at rest. Vzz is the tensor's principal value of largest size. A coupling is the size of eQVzz/h, for the isotope's tabulated quadrupole moment Q (Stone, IAEA, INDC(NDS)-0833, 2021)."], "caution": "Some of these results are doubtful; see the notes after them.", "values": {"sites": {"Ru": {"Vzz_1e21_V_per_m2": -3.33, "asymmetry": 0.18, "isotope": "101Ru", "quadrupole_coupling_size_MHz": 37.1, "highest_NQR_line_MHz": 11.0}, "Cu": {"Vzz_1e21_V_per_m2": -3.57, "asymmetry": 0.13, "Vzz_axis": "towards a neighbouring P", "isotope": "63Cu", "quadrupole_coupling_size_MHz": 19.0, "highest_NQR_line_MHz": 9.53}, "P": {"Vzz_1e21_V_per_m2": -2.57, "asymmetry": 0.66}}}, "structure": {"cell": {"a": 3.689, "b": 5.347, "c": 4.248}, "sites": [["Ru", "2a", 0, 0.0402, 0], ["Cu", "2a", 0, 0.5932, 0.266], ["P", "2a", 0, 0.2203, 0.4908]], "relaxed_in": "r²SCAN", "starting_structure": "a calculated one from the Alexandria database"}, "ground_state": {"method": "r²SCAN", "program": "dft", "energy_above_hull_meV_per_atom": 44, "magnetic_order": "none"}, "notes_on_the_results": {"notes": ["Among the atoms of Cu, Vzz lies along 2 different directions.", "By Löwdin's projections, Cu's d orbitals hold 9.72 electrons, and dxy + dx²−y² − (dxz + dyz)/2 − dz² is +0.08, with z along the axis of Vzz. These counts move charge from anions to cations, so they compare only between sites with like neighbours, and to about 0.03 electron. A positive imbalance makes Vzz more positive, but uneven p orbitals, which aren't counted, often outweigh it.", "At Ru and P, a coarser mesh of k-points may change the gradient by up to a quarter, or by 0.04 × 10²¹ V/m² where it is small."]}, "run_times": {"this_property": ["r²SCAN single point with electric field gradients (6 atoms, 4,576 k-points): 22 s on 16 vCPUs (AMD EPYC).", "r²SCAN single point with electric field gradients (6 atoms, 2,288 k-points): 58 s on 4 vCPUs (Intel Xeon).", "r²SCAN single point (6 atoms, 1,080 k-points): 45 s on 4 vCPUs (Intel Xeon).", "Together these used 13 vCPU-minutes."]}}